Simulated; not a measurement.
{"formula": "C12H12BIN8Pb", "space_group": "P-1", "property": "one free layer's structure and bands, and the energy to peel it off the crystal", "method": {"name": "r²SCAN+rVV10, with HSE06 for the gap that is marked so", "program": "dft", "known_error": "In our tests its exfoliation energies lay within the wide scatter of measurements for three crystals and 35% under the one measurement for a fourth, the gaps of 11 monolayers were on average a fifth narrower than tunnelling spectra give on a substrate (which itself narrows them), and the ionisation energies of three dichalcogenides were within 0.15 eV of the usual values on a substrate, so that with the narrow gaps their affinities came out 0.4 to 0.6 eV too large, while wide-gap BN's ionisation energy was 1.5 eV too small. Those tests were all without HSE06."}, "notes": ["Here k is in the reciprocal vectors of the layer's cell.", "The layer's other figures leave out spin–orbit coupling.", "The shortest contact between the crystal's layers is C–H.", "The layer was relaxed with about 14 Å of vacuum between its images, keeping its symmetry, and wasn't tested for distortions or unstable vibrations. Its cell is converged to about 0.3% by its stress, with any steps made between relaxations in fixed cells.", "The space group and the ground state are the bulk crystal's, as are the sizes of the errors in the later notes, though their warnings about the method hold for the layer too.", "The remaining notes are on the crystal's structure and ground state.", "Without spin–orbit coupling, the gap in r²SCAN+rVV10 of a halide of Tl or Pb is typically about 10% too narrow.", "With spin–orbit coupling a gap in r²SCAN+rVV10 is usually too narrow, so it needn't be nearer the real one than the gap without."], "caution": "Some of these results are doubtful; see the notes after them.", "values": {"exfoliation_energy_meV_per_Å2": 15.6, "exfoliation_energy_meV_per_atom": 18, "layer_band_gap_eV": 4.16, "layer_gap_is_direct": null, "layer_least_direct_gap_eV": 4.18, "layer_least_direct_gap_at": "a point near k = (0.2, −0.03)", "layer_band_gap_hse06_eV": 4.62, "layer_band_gap_with_spin_orbit_eV": 3.67, "layer_ionisation_energy_eV": 5.02, "layer_electron_affinity_eV": 0.86, "layer_magnetic_order": "none", "layer_thickness_between_outermost_nuclei_Å": 11.29, "layer_strain_when_freed_percent": {"least": -1.6, "greatest": 0.6}, "layer_spacing_in_the_crystal_Å": 10.06, "shortest_contact_between_layers_Å": 2.43}, "structure": {"free_layer": {"layer_group_in_its_standard_setting": "p-1", "cell": {"a": 8.324, "b": 10.108, "gamma": 104.16}, "columns": ["element", "x", "y", "height_Å"], "atoms": [["Pb", 0.7064, 0.7776, -3.562], ["Pb", 0.2936, 0.2224, 3.562], ["B", 0.3216, 0.214, -2.298], ["B", 0.6784, 0.786, 2.298], ["C", 0.5318, 0.0353, -4.72], ["C", 0.4681, 0.1439, -4.41], ["C", 0.3289, 0.5168, -4.391], ["C", 0.256, 0.3856, -4.033], ["C", 0.4669, 0.4675, -2.724], ["C", 0.4486, 0.0084, -2.684], ["C", 0.0614, 0.0155, -2.659], ["C", 0.8663, 0.1038, -1.962], ["C", 0.011, 0.2016, -1.826], ["C", 0.4399, 0.7265, -0.879], ["C", 0.556, 0.2708, -0.484], ["C", 0.6971, 0.7936, -0.281], ["C", 0.3029, 0.2064, 0.281], ["C", 0.444, 0.7292, 0.484], ["C", 0.5601, 0.2735, 0.879], ["C", 0.989, 0.7984, 1.826], ["C", 0.1337, 0.8962, 1.962], ["C", 0.9386, 0.9845, 2.659], ["C", 0.5514, 0.9916, 2.684], ["C", 0.5331, 0.5325, 2.724], ["C", 0.744, 0.6144, 4.033], ["C", 0.6711, 0.4832, 4.391], ["C", 0.5319, 0.8561, 4.41], ["C", 0.4682, 0.9647, 4.72], ["N", 0.5186, 0.9504, -3.633], ["N", 0.4611, 0.5672, -3.561], ["N", 0.4153, 0.1263, -3.103], ["N", 0.3448, 0.3545, -2.96], ["N", 0.8993, 0.9877, -2.487], ["N", 0.1358, 0.1444, -2.275], ["N", 0.6, 0.7678, -1.346], ["N", 0.3913, 0.2284, -0.86], ["N", 0.6087, 0.7716, 0.86], ["N", 0.4, 0.2322, 1.346], ["N", 0.8642, 0.8556, 2.275], ["N", 0.1007, 0.0124, 2.487], ["N", 0.6552, 0.6455, 2.96], ["N", 0.5847, 0.8737, 3.103], ["N", 0.5389, 0.4328, 3.561], ["N", 0.4814, 0.0496, 3.633], ["H", 0.5871, 0.0137, -5.645], ["H", 0.2921, 0.5785, -5.155], ["H", 0.4571, 0.2313, -4.984], ["H", 0.1477, 0.314, -4.408], ["H", 0.1275, 0.9443, -3.045], ["H", 0.5581, 0.4751, -1.944], ["H", 0.742, 0.1088, -1.719], ["H", 0.4203, 0.9683, -1.688], ["H", 0.3345, 0.6976, -1.539], ["H", 0.0356, 0.3053, -1.468], ["H", 0.6549, 0.298, -1.205], ["H", 0.8302, 0.8266, -0.319], ["H", 0.1698, 0.1734, 0.319], ["H", 0.3451, 0.702, 1.205], ["H", 0.9644, 0.6947, 1.468], ["H", 0.6655, 0.3024, 1.539], ["H", 0.5797, 0.0317, 1.688], ["H", 0.258, 0.8912, 1.719], ["H", 0.4419, 0.5249, 1.944], ["H", 0.8725, 0.0557, 3.045], ["H", 0.8523, 0.686, 4.408], ["H", 0.5429, 0.7687, 4.984], ["H", 0.7079, 0.4215, 5.155], ["H", 0.4129, 0.9863, 5.645], ["I", 0.9452, 0.6113, -2.352], ["I", 0.0548, 0.3887, 2.352]], "relaxed_in": "r²SCAN+rVV10"}, "bulk_crystal": {"cell": {"a": 8.449, "b": 10.052, "c": 10.88, "alpha": 101.67, "beta": 105.27, "gamma": 103.9}, "sites": [["Pb", "2i", 0.0492, 0.1689, 0.1417], ["B", "2i", 0.2737, 0.3553, 0.7285], ["C", "2i", 0.0309, 0.7536, 0.4529], ["C", "2i", 0.0918, 0.7974, 0.5883], ["C", "2i", 0.1485, 0.1101, 0.7649], ["C", "2i", 0.1651, 0.5742, 0.7655], ["C", "2i", 0.157, 0.6046, 0.9649], ["C", "2i", 0.1868, 0.2848, 0.4718], ["C", "2i", 0.2063, 0.4854, 0.9345], ["C", "2i", 0.286, 0.5456, 0.2937], ["C", "2i", 0.3461, 0.1167, 0.9403], ["C", "2i", 0.4027, 0.2384, 0.9062], ["C", "2i", 0.434, 0.6471, 0.3058], ["C", "2i", 0.4558, 0.4336, 0.2396], ["N", "2i", 0.0465, 0.228, 0.3657], ["N", "2i", 0.1321, 0.6598, 0.8585], ["N", "2i", 0.1471, 0.2983, 0.5849], ["N", "2i", 0.1859, 0.0369, 0.8508], ["N", "2i", 0.212, 0.467, 0.8069], ["N", "2i", 0.2761, 0.2336, 0.7936], ["N", "2i", 0.3007, 0.412, 0.2519], ["N", "2i", 0.4575, 0.4252, 0.7293], ["H", "2i", 0.0303, 0.076, 0.6822], ["H", "2i", 0.0982, 0.7588, 0.3816], ["H", "2i", 0.1551, 0.5857, 0.6674], ["H", "2i", 0.1407, 0.6548, 0.0562], ["H", "2i", 0.2232, 0.8459, 0.6543], ["H", "2i", 0.1706, 0.5593, 0.3116], ["H", "2i", 0.2384, 0.4141, 0.9918], ["H", "2i", 0.3167, 0.3154, 0.4689], ["H", "2i", 0.4082, 0.081, 1.0218], ["H", "2i", 0.4697, 0.7623, 0.3338], ["H", "2i", 0.4923, 0.6505, 0.7915], ["H", "2i", 0.5221, 0.3249, 0.9487], ["I", "2i", 0.3179, 0.0094, 0.2563]], "relaxed_in": "r²SCAN+rVV10", "starting_structure": "a measured one from the Crystallography Open Database"}}, "ground_state": {"method": "r²SCAN+rVV10", "program": "dft", "energy_above_hull_meV_per_atom": 168, "magnetic_order": "none"}, "notes_on_the_results": {"notes": ["The layer's gap comes out indirect, with its valence top at k = (0, 0.5) and its conduction bottom at k = (0.5, 0), but by under 0.1 eV, too little for the method to settle.", "In HSE06, by the DFT code, at the same positions and without spin–orbit coupling, the layer's gap is 4.62 eV, direct or nearly so. The crystal's gap in HSE06 is 4.52 eV.", "In the DFT code's r²SCAN+rVV10, the layer's gap is 3.67 eV with spin–orbit coupling and 4.16 eV without. The edges weren't searched for, so the gap with it may be narrower.", "The remaining notes are on the crystal's structure and ground state.", "The ground state's band edges weren't searched for again with spin–orbit coupling, so its gap with that may be too wide."]}, "run_times": {"this_property": ["r²SCAN+rVV10 single point, 13 runs (70 atoms): from 17 s to 30 s (both of those: 3×3×3 k-mesh) on 16 vCPUs, summing to 4.8 min.", "r²SCAN+rVV10 relaxation in a fixed cell, 7 runs (70 atoms): from 56 s (3×3×3 k-mesh, 9 steps) to 5.9 min (9 k-points, cell with vacuum, 18 steps) on 16 vCPUs, summing to 15 min.", "r²SCAN+rVV10 single point with band energies, 4 runs (70 atoms, cell with vacuum): from 86 s (6 k-points, bands at 60 k-points) to 1.9 min (9 k-points, bands at 60 k-points) on 16 vCPUs (AMD EPYC), summing to 6.9 min.", "HSE06 single point with band energies, 2 runs (70 atoms): 80 s (8 k-points, bands at 2 k-points) and 91 s (4 k-points, bands at 4 k-points, cell with vacuum) on 32 vCPUs.", "r²SCAN+rVV10+SOC single point with band energies (70 atoms, 6 k-points, bands at 15 k-points, cell with vacuum): 94 s on 16 vCPUs (AMD EPYC).", "Together these used 9.0 vCPU-hours."]}}